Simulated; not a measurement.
{"series": "Ru(0001) | about 7.5 C atoms per nm² | another conductor", "what_changes": "that conductor, and with it the match of the lattices", "about": "These values are gathered from the members' own records, and the series may have further members that aren't given here. A pair of members is compared in the methods that have both. The methods disagree on it if two put it in opposite orders, each by more than any stated margin, and it's otherwise too close to tell if one is within that margin. Signs are counted likewise. A percentage is null where the mean size is within the margin. Agreement between methods doesn't show that they're right.", "quantities": [{"quantity": "the specific resistance at 300 K, in fΩ m²", "methods_and_checks": [{"for": ["Cu(111)", "Mo(110)", "NiAl(110)", "Rh(111)", "Ru(0001)", "RuAl(110)"], "about": "Landauer transmission at zero bias between perfect leads, by plane-wave DFT, with every method on one structure. The value is 1/G − (1/G₁ + 1/G₂)/2, where G₁ and G₂ are the ballistic conductances of the two leads alone. A join with foreign atoms is in the lowest form that was found with the conductors' faces free to rearrange, and not as a process would leave it. Leads of one conductor are aligned or twinned, so their clean join has no ordinary grain boundary and little or no resistance, whereas two conductors' has its own. Its values can differ twofold between nearly tied forms, or between repeats. This method missed its lab check. On sharp joins of 27 pairs of elemental metals, the main method differed from the resistances measured in cold, mostly sputtered multilayers by a factor of 1.8 on average, with 16 too high, and several off by over threefold. A magnet counted by a quarter of the sum of its two spins' resistances. Without the 4 pairs that mix most in those samples the mean factor was 1.6. Where two pairs' measurements differ by over 75%, it ordered them rightly 83% of the time. Through a layer of h-BN it was many orders of magnitude under the one measurement, whose transferred sheet may not have been in clean contact. We found no usable measurement for a conducting liner, a residue or a compound's join."}, {"for": ["Co(0001)"], "about": "Landauer transmission at zero bias between perfect leads, by plane-wave DFT, with every method on one structure. The value is 1/G − (1/G₁ + 1/G₂)/2, where G₁ and G₂ are the ballistic conductances of the two leads alone. In a magnet each spin's resistance is found alone, and the two are combined in parallel. A join with foreign atoms is in the lowest form that was found with the conductors' faces free to rearrange, and not as a process would leave it. Leads of one conductor are aligned or twinned, so their clean join has no ordinary grain boundary and little or no resistance, whereas two conductors' has its own. Its values can differ twofold between nearly tied forms, or between repeats. This method missed its lab check. On sharp joins of 27 pairs of elemental metals, the main method differed from the resistances measured in cold, mostly sputtered multilayers by a factor of 1.8 on average, with 16 too high, and several off by over threefold. A magnet counted by a quarter of the sum of its two spins' resistances. Without the 4 pairs that mix most in those samples the mean factor was 1.6. Where two pairs' measurements differ by over 75%, it ordered them rightly 83% of the time. Through a layer of h-BN it was many orders of magnitude under the one measurement, whose transferred sheet may not have been in clean contact. We found no usable measurement for a conducting liner, a residue or a compound's join."}], "members": [{"member": "Cu(111)", "note": "It has 6.8 per nm². 13:12 cells of Cu:Ru, with their closest rows 16° apart and strains of up to 1.4%. From the bottom up, the repeat's layers of atoms around the C are 13 Cu / 13 Cu / 5 C / 12 Ru / 12 Ru, with 2.1, 1.3, 1.2 and 2.2 Å between their mean heights. The plane there that the fewest bonds between the leads' atoms cross has 39% as many as in the lower crystal, counting a bond as fading from 2.72 to 3.04 Å. Other forms, in r²SCAN: 0.942 (0.01 J/m² higher) and 0.95 (0.01 J/m² higher).", "r²SCAN": 0.966, "PBEsol": 0.964, "LAK": 0.97}, {"member": "Co(0001)"}, {"member": "Mo(110)", "note": "It has 7.2 per nm². 14:15 cells of Mo:Ru, with their closest rows 11° apart and strains of up to 1.4%. From the bottom up, the repeat's layers of atoms around the C are 14 Mo / 14 Mo / 7 C / 12 Mo / 15 Ru, with 2.3, 1.4, 0.9 and 2.2 Å between their mean heights. The plane there that the fewest bonds between the leads' atoms cross has 63% as many as in the lower crystal, counting a bond as fading from 2.77 to 3.1 Å. Other forms, in r²SCAN: 1.12 (0.01 J/m² higher) and 1.15 (0.03 J/m² higher).", "r²SCAN": 1.19, "PBEsol": 1.15, "LAK": 1.25}, {"member": "NiAl(110)", "note": "It has 7.3 per nm². 13:7 cells of Ru:NiAl, with their closest rows 0° apart and strains of up to 1.1%. From the bottom up, the repeat's layers of atoms around the C are 13 Ru / 13 Ru / 5 C / 13 Ru / 1 C / 7 Al + 7 Ni / 7 Al + 7 Ni, with 2.2, 1.3, 1.2, 1.3, 0.9 and 2.0 Å between their mean heights. The plane there that the fewest bonds between the leads' atoms cross has 49% as many as in the lower crystal, counting a bond as fading from 2.72 to 3.03 Å. Other forms, in r²SCAN: 0.941 (0.00 J/m² higher) and 0.894 (0.00 J/m² higher).", "r²SCAN": 0.947, "PBEsol": 0.938, "LAK": 0.961}, {"member": "Rh(111)", "note": "It has 7.1 per nm². 9:9 cells of Ru:Rh, with their closest rows 0° apart and strains of up to 0.3%. From the bottom up, the repeat's layers of atoms around the C are 9 Ru / 9 Ru / 3 C / 9 Rh / 1 C / 9 Rh / 9 Rh, with 2.1, 1.2, 1.2, 1.3, 1.0 and 2.2 Å between their mean heights. The plane there that the fewest bonds between the leads' atoms cross has 61% as many as in the lower crystal, counting a bond as fading from 2.77 to 3.09 Å. Other forms, in r²SCAN: 0.55 (0.02 J/m² higher) and 0.52 (0.02 J/m² higher).", "r²SCAN": 0.528, "PBEsol": 0.522, "LAK": 0.538}, {"member": "Ru(0001)", "note": "It has 7.0 per nm². From the bottom up, the repeat's layers of atoms around the C are 9 Ru / 9 Ru / 4 C / 9 Ru / 9 Ru, with 2.1, 1.2, 1.2 and 2.1 Å between their mean heights. The plane there that the fewest bonds between the leads' atoms cross has 35% as many as in the lower crystal, counting a bond as fading from 2.72 to 3.04 Å. Other forms, in r²SCAN: 0.48 (0.03 J/m² higher) and 0.49 (0.09 J/m² higher).", "r²SCAN": 0.51, "PBEsol": 0.5, "LAK": 0.526}, {"member": "RuAl(110)", "note": "It has 7.2 per nm². 15:8 cells of Ru:RuAl, with their closest rows 0° apart and strains of up to 2.0%. From the bottom up, the repeat's layers of atoms around the C are 15 Ru / 15 Ru / 2 C / 15 Ru / 5 C / 8 Al + 8 Ru / 8 Al + 8 Ru, with 2.1, 1.3, 0.9, 1.1, 1.3 and 2.2 Å between their mean heights. The plane there that the fewest bonds between the leads' atoms cross has 44% as many as in the lower crystal, counting a bond as fading from 2.72 to 3.04 Å. Other forms, in r²SCAN: 1.95 (0.03 J/m² higher) and 2.09 (0.03 J/m² higher).", "r²SCAN": 1.72, "PBEsol": 1.64, "LAK": 1.82}]}, {"quantity": "the least work of separation that was found, with the foreign atoms free to take either face, in J/m²", "methods_and_checks": ["Plane-wave DFT, at 0 K, with the other methods as single points. A join with foreign atoms is in the lowest form that was found with the conductors' faces free to rearrange, and not as a process would leave it. Leads of one conductor are aligned or twinned, so their clean join has no ordinary grain boundary and little or no resistance, whereas two conductors' has its own. Its values can differ twofold between nearly tied forms, or between repeats. The work of separation is the least that was found for a cut at the join, with the foreign atoms free to take any place on either face, so a fast crack may need more. The leads' atoms only relax after each such move, though that can rebuild a face. None comes from or goes to the bulk on parting, so the faces keep any vacancies of the join. Works of adhesion missed our lab check, on 12 similar pairs, nearly all with Cu. Clean cells at 0 K differed from the measurements, most of which were made hot, by 99% of their size on average (10 too high)."], "members": [{"member": "Cu(111)", "note": "It has 6.8 per nm². 13:12 cells of Cu:Ru, with their closest rows 16° apart and strains of up to 1.4%. From the bottom up, the repeat's layers of atoms around the C are 13 Cu / 13 Cu / 5 C / 12 Ru / 12 Ru, with 2.1, 1.3, 1.2 and 2.2 Å between their mean heights. The plane there that the fewest bonds between the leads' atoms cross has 39% as many as in the lower crystal, counting a bond as fading from 2.72 to 3.04 Å.", "r²SCAN": 2.84, "PBEsol": 3.12, "RPBE": 2.04}, {"member": "Co(0001)"}, {"member": "Mo(110)", "note": "It has 7.2 per nm². 14:15 cells of Mo:Ru, with their closest rows 11° apart and strains of up to 1.4%. From the bottom up, the repeat's layers of atoms around the C are 14 Mo / 14 Mo / 7 C / 12 Mo / 15 Ru, with 2.3, 1.4, 0.9 and 2.2 Å between their mean heights. The plane there that the fewest bonds between the leads' atoms cross has 63% as many as in the lower crystal, counting a bond as fading from 2.77 to 3.1 Å. On parting, 3 Mo of the leads moved by over 1 Å (up to 1.3), and the work includes whatever that rebuilding gains.", "r²SCAN": 4.53, "PBEsol": 4.91, "RPBE": 3.82}, {"member": "NiAl(110)", "note": "It has 7.3 per nm². 13:7 cells of Ru:NiAl, with their closest rows 0° apart and strains of up to 1.1%. From the bottom up, the repeat's layers of atoms around the C are 13 Ru / 13 Ru / 5 C / 13 Ru / 1 C / 7 Al + 7 Ni / 7 Al + 7 Ni, with 2.2, 1.3, 1.2, 1.3, 0.9 and 2.0 Å between their mean heights. The plane there that the fewest bonds between the leads' atoms cross has 49% as many as in the lower crystal, counting a bond as fading from 2.72 to 3.03 Å. On parting, 13 Ru of the leads moved by over 1 Å (up to 1.7), and the work includes whatever that rebuilding gains.", "r²SCAN": 3.49, "PBEsol": 3.83, "RPBE": 2.86}, {"member": "Rh(111)", "note": "It has 7.1 per nm². 9:9 cells of Ru:Rh, with their closest rows 0° apart and strains of up to 0.3%. From the bottom up, the repeat's layers of atoms around the C are 9 Ru / 9 Ru / 3 C / 9 Rh / 1 C / 9 Rh / 9 Rh, with 2.1, 1.2, 1.2, 1.3, 1.0 and 2.2 Å between their mean heights. The plane there that the fewest bonds between the leads' atoms cross has 61% as many as in the lower crystal, counting a bond as fading from 2.77 to 3.09 Å.", "r²SCAN": 3.72, "PBEsol": 4.22, "RPBE": 2.97}, {"member": "Ru(0001)", "note": "It has 7.0 per nm². From the bottom up, the repeat's layers of atoms around the C are 9 Ru / 9 Ru / 4 C / 9 Ru / 9 Ru, with 2.1, 1.2, 1.2 and 2.1 Å between their mean heights. The plane there that the fewest bonds between the leads' atoms cross has 35% as many as in the lower crystal, counting a bond as fading from 2.72 to 3.04 Å.", "r²SCAN": 4.66, "PBEsol": 5.2, "RPBE": 3.9}, {"member": "RuAl(110)", "note": "It has 7.2 per nm². 15:8 cells of Ru:RuAl, with their closest rows 0° apart and strains of up to 2.0%. From the bottom up, the repeat's layers of atoms around the C are 15 Ru / 15 Ru / 2 C / 15 Ru / 5 C / 8 Al + 8 Ru / 8 Al + 8 Ru, with 2.1, 1.3, 0.9, 1.1, 1.3 and 2.2 Å between their mean heights. The plane there that the fewest bonds between the leads' atoms cross has 44% as many as in the lower crystal, counting a bond as fading from 2.72 to 3.04 Å.", "r²SCAN": 3.8, "PBEsol": 4.21, "RPBE": 3.14}]}]}